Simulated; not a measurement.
{"formula": "MgZn3O4", "space_group": "Pmn2_1", "property": "surface energy and band edges", "of": {"face": "(1 0 0)", "terminations": ["MgZnO2, with Zn2O2 at 1.62 Å beneath it as cut", "Zn2O2, with MgZnO2 at 1.62 Å beneath it as cut"]}, "method": {"name": "r²SCAN on a slab, with HSE06 for the band edges that are marked so", "program": "dft", "known_error": "In our tests on ten faces, ionisation energies were on average 0.4 eV off in HSE06 and 0.8 in r²SCAN, and up to 1.1 and 1.7 too low (MgO), and seven faces' affinities 0.3 and 0.4 eV off on average, and up to 0.9 and 1.2; the surface energy is untested."}, "notes": ["The band edges are the crystal's own, and leave out the face's states in the gap, which either side may hold.", "The cut breaks 10.3 Zn–O (1.97 to 1.98 Å) and 3.4 Mg–O (1.96 Å) bonds per nm², for the two new faces together.", "The slab's two sides differ, so its energy and stress are their means, and any pair of numbers is in the order of the terminations.", "The slab is bare and stoichiometric. A learned potential (PET-OMat) chose its cut and starting positions, from which r²SCAN relaxed it, with its middle held. A reconstruction may have been missed.", "The remaining notes are on the crystal's structure and ground state.", "The gap of an oxide of Zn, Cd, In or tetravalent Sn in r²SCAN is often half the real one."], "structure": {"cell": {"a": 6.486, "b": 5.617, "c": 5.187}, "sites": [["Mg", "2a", 0, 0.1659, 0], ["Zn", "2a", 0, 0.8307, 0.4997], ["Zn", "4b", 0.2499, 0.3342, 0.5], ["O", "2a", 0, 0.1657, 0.6195], ["O", "2a", 0, 0.8339, 0.1175], ["O", "4b", 0.2487, 0.3326, 0.1178]], "relaxed_in": "r²SCAN", "starting_structure": "a calculated one from the Alexandria database", "slab": {"atoms": 48, "thickness_A": 19.5, "surface_cell": {"a": 5.19, "b": 5.62, "gamma": 90.0}}}, "values": {"mean_surface_energy_J_per_m2": 1.26, "ionisation_energy_eV": [5.77, 6.55], "electron_affinity_eV": [3.81, 4.6], "ionisation_energy_hse06_eV": [6.61, 7.35], "electron_affinity_hse06_eV": [3.41, 4.14], "filled_surface_states_above_valence_top_eV": 0.19, "mean_tensile_surface_stress_averaged_over_directions_N_per_m": -0.6, "outer_atoms_move_out_from_slab_middle_A": [{"Mg": -0.11, "Zn": -0.25, "O": 0.0}, {"O": -0.02, "Zn": -0.23}]}, "ground_state": {"method": "r²SCAN", "program": "dft", "energy_above_hull_meV_per_atom": 24, "magnetic_order": "none"}, "run_times": {"this_property": ["The learned potential PET-OMat, first guess at the structure, which DFT may not use (16 atoms): 10 s on 4 vCPUs (AMD EPYC).", "The learned potential PET-OMat, screening and relaxations of candidate slabs, 3 runs (at most 128 atoms): from 33 s (1 face) to 4.2 min (13 faces) on 16 vCPUs (Intel Xeon), summing to 5.9 min.", "r²SCAN relaxation in a fixed cell, 6 runs (cell with vacuum): from 16 s (32 atoms, 12 k-points, 4 steps) to 33 s (80 atoms, 8 k-points, 4 steps) on 16 vCPUs (AMD EPYC), summing to 2.3 min.", "r²SCAN single point, 7 runs: from 9 s (16 atoms, 72 k-points) to 39 s (32 atoms, 16 k-points, cell with vacuum) on 4 vCPUs (AMD EPYC), summing to 2.2 min.", "r²SCAN single point, 6 runs (cell with vacuum): from 14 s (32 atoms, 16 k-points) to 35 s (80 atoms, 12 k-points) on 16 vCPUs (AMD EPYC), summing to 2.2 min.", "r²SCAN single point with band energies, 3 runs (cell with vacuum): from 49 s (48 atoms, 16 k-points, bands at 22 k-points) to 88 s (80 atoms, 12 k-points, bands at 22 k-points) on 16 vCPUs (AMD EPYC), summing to 3.3 min.", "r²SCAN single point with band energies, 2 runs (16 atoms, bands at 1 k-point): 10 s (32 k-points) and 13 s (54 k-points) on 4 vCPUs (AMD EPYC).", "HSE06 single point with band energies (16 atoms, 54 k-points, bands at 1 k-point): 24 s on 16 vCPUs (AMD EPYC).", "HSE06 single point, 3 runs (cell with vacuum): from 2.3 min (32 atoms, 6 k-points) to 11 min (48 atoms, 6 k-points) on 16 vCPUs (AMD EPYC), summing to 18 min.", "Together these used 8.7 vCPU-hours.", "These runs were for 3 cuts of its faces together."]}}